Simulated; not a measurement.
{"formula": "YCoGa2", "space_group": "Pnma", "property": "magnetic ground state among collinear orders", "method": {"name": "r²SCAN", "program": "dft", "known_error": "On metals of V to Ni other than oxides and halides in our tests, it told rightly whether a magnet has a net moment or is an antiferromagnet in 82 of 96, made strong magnets' net moments 14% too large on average, and gave moments to 13 of 22 that have no magnetic order. Its competing phases and elements may have used any of our builds. Put on one zero, their energies agreed within 0.13 meV per atom in nine of ten, but about one magnetic run in fifty ended in another state."}, "notes": ["The moments are spins alone, and a site's is that within a sphere whose radius is about 0.4 of its atom's shortest bond.", "r²SCAN puts the magnetic metals Cr, Fe and Co too low in energy beside many of their compounds, so one that has been made can seem unstable, most of all where that element is among its competing phases.", "Plain r²SCAN's moments in the antiferromagnetic metals that we tested were about right where the measured ones are large, but 1 to 2 μB too high where those are about 2 μB or less. Plain r²SCAN also gives moments, small or large, to many metals that have no magnetic order."], "caution": "Some of these results are doubtful; see the notes after them.", "structure": {"cell": {"a": 7.455, "b": 6.601, "c": 5.558}, "sites": [["Y", "4c", 0.0373, 0.25, 0.1141], ["Co", "4c", 0.3787, 0.25, 0.8632], ["Ga", "8d", 0.1698, 0.0565, 0.603]], "relaxed_in": "r²SCAN", "starting_structure": "a calculated one from the Alexandria database"}, "values": {"magnetic_order": "antiferromagnetic", "kind_of_order_is_decided_in_this_method": true, "net_moment_μB_per_formula_unit": 0.0, "site_moments_μB": {"Co": [0.93, -0.93]}, "list_of_orders": [{"order": "the ground state's order (spins opposed in all of the Co–Co pairs at 3.89 Å, all at 4.07 Å and none at 5.53 Å)", "energy_meV_per_magnetic_atom": -12.4}, {"order": "spins opposed in all of the Co–Co pairs at 3.89 Å, half at 4.07 Å and all at 5.53 Å", "energy_meV_per_magnetic_atom": -10.9}, {"order": "spins opposed in half of the Co–Co pairs at 3.89 Å, all at 4.07 Å and all at 5.53 Å (0.7 μB on Co)", "energy_meV_per_magnetic_atom": -6.9}, {"order": "spins opposed in none of the Co–Co pairs at 3.89 Å, half at 4.07 Å and all at 5.53 Å (0.6 μB on Co)", "energy_meV_per_magnetic_atom": -4.7}, {"order": "no moments", "energy_meV_per_magnetic_atom": 0}]}, "ground_state": {"method": "r²SCAN", "program": "dft", "energy_above_hull_meV_per_atom": 94}, "notes_on_the_results": {"notes": ["By their coarse meshes of k-points, the list's energies can be several meV off.", "Another structure of this formula, one built by analogy with a form of GdCoGa₂, in space group Cmmm, lies 59 meV per atom below the crystal.", "Spins are opposed in all of the Co–Co pairs at 3.93 Å and in all at 4.06 Å. The spins form alternating (001) layers, 1.3 to 1.5 Å apart. Only some starts reach its moments, and DFT often gives such a metal moments that the real one lacks, so this one's may not be real.", "This is the lowest state found from 16 collinear starts. The list's distances and energies, per Co, are from rougher runs with fewer k-points, on the structure relaxed from parallel spins. With the two compared states relaxed and with the full k-points, this state lies 18.3 meV per Co below the state without moments. The list leaves out further states, from −4.0 up."]}}